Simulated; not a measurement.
{"formula": "AcNpPO2", "space_group": "Cmcm", "property": "magnetic ground state among collinear orders", "method": {"name": "r²SCAN", "program": "dft", "known_error": "On compounds of Ce, Yb and the actinides in our tests, it told rightly whether a magnet has a net moment or is an antiferromagnet in 29 of 41, and gave moments to 30 of 43 that have no magnetic order."}, "notes": ["The moments are spins alone, and a site's is that within a sphere whose radius is about 0.4 of its atom's shortest bond.", "The values with spin–orbit coupling rest on a further run, with no atom moved and the spins started along c. All the others leave it out. A small change in an actinide's spin doesn't show that the coupling matters little.", "A partly filled 5f shell has several states in r²SCAN, and a calculation can end in one that is up to 0.1 eV per atom above the lowest, with another gap and another ranking of the magnetic orders.", "The moments on neptunium are the spins alone, without the orbital moment, which opposes the spin and is usually as large or larger. The real moments on neptunium, and their order, may be quite different, or they may vanish.", "Without a U, r²SCAN can turn an insulating oxide or halide with moments into a metal.", "r²SCAN can give a metal moments that are too large, or that the real one lacks, and can choose the wrong order."], "caution": "Some of these results are doubtful; see the notes after them.", "values": {"magnetic_order": "ferromagnetic", "kind_of_order_is_decided_in_this_method": false, "net_moment_μB_per_formula_unit": 3.0, "magnetisation_T": 0.36, "site_moments_μB": {"Np": 2.41, "P": -0.08, "O": -0.06}, "with_spin_orbit": {"sizes_of_spin_moments_μB": {"Np": 2.25}, "net_spin_moment_μB_per_formula_unit": 2.85}, "without_it_on_the_same_k_points": {"sizes_of_spin_moments_μB": {"Np": 2.41}, "net_spin_moment_μB_per_formula_unit": 3.0}, "list_of_orders": [{"order": "parallel spins", "energy_meV_per_magnetic_atom": 0}, {"order": "spins opposed in none of the Np–Np pairs at 3.86 Å, none at 4.07 Å and all at 6.48 Å", "energy_meV_per_magnetic_atom": 0.0}, {"order": "spins opposed in half of the Np–Np pairs at 3.86 Å, all at 4.07 Å and half at 6.48 Å", "energy_meV_per_magnetic_atom": 12.8}, {"order": "spins opposed in none of the Np–Np pairs at 3.86 Å, all at 4.07 Å and half at 6.48 Å", "energy_meV_per_magnetic_atom": 14.5}, {"order": "spins opposed in all of the Np–Np pairs at 3.86 Å, all at 4.07 Å and half at 6.48 Å", "energy_meV_per_magnetic_atom": 52}]}, "structure": {"cell": {"a": 4.073, "b": 12.299, "c": 7.717}, "sites": [["Ac", "4c", 0, 0.2692, 0.25], ["Np", "4a", 0, 0, 0], ["P", "4c", 0, 0.5382, 0.25], ["O", "8f", 0, 0.1657, 0.5563]], "relaxed_in": "r²SCAN", "starting_structure": "a calculated one from the Alexandria database"}, "ground_state": {"method": "r²SCAN", "program": "dft", "energy_above_hull_meV_per_atom": 6}, "notes_on_the_results": {"notes": ["By their coarse meshes of k-points, the list's energies can be several meV off.", "The magnetic order is undecided, since the lowest states are too close to rank with confidence. The values are for one of them.", "This is the lowest state found from ten collinear starts. The list's distances and energies, per Np, are from rougher runs with fewer k-points, on the structure relaxed from parallel spins. The list leaves out further states, from +41 up.", "It is a half-metal, with its gap in the minority spin. DFT can miss strong correlation in the 5f bands of neptunium, so the real states at the Fermi level may be quite different."]}}